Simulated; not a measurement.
{"material": "amorphous C₈₉Si₁₁ at 3.115 g/cm³", "nominal_atomic_percent": {"C": 89.0, "Si": 11.0}, "how_its_cells_were_made": "Learned potentials (NEPs) cooled 6 melts of about 100 atoms (starting temperature 4800 to 5500 K) at 43 to 720 K/ps, at the stated density. Of several coolings of each, the amorphous one of lowest energy was annealed by the learned potential PET-MAD. The amorphous ones were 6 from NEP89. VASP, in r²SCAN+rVV10 without spin, then relaxed each glass's atoms at 0 K. Springs hindered gas molecules from forming while it was hot. The density is an input. So fast a quench leaves far more dangling bonds than a real film has, and the composition may really crystallise or unmix.", "cell": "Number 2 of 6. One cell's values scatter about the glass's.", "atoms_in_the_cell": {"C": 89, "Si": 11}, "structure": {"method": "A learned potential's quench, last relaxed in r²SCAN+rVV10 by our DFT code.", "cubic_cell_side_angstrom": 9.023, "positions_angstrom": {"C": [[4.67, 4.0, 0.38], [8.03, 7.07, 4.95], [1.71, 6.11, 7.31], [0.78, 3.85, 6.9], [1.24, 2.06, 5.04], [8.08, 4.63, 5.38], [3.12, 8.94, 6.69], [8.9, 8.49, 7.75], [0.56, 6.26, 2.7], [1.28, 3.61, 5.46], [5.8, 6.09, 5.96], [3.3, 5.35, 5.33], [8.66, 4.87, 6.74], [6.11, 0.11, 2.72], [5.27, 2.49, 0.39], [2.86, 2.26, 0.23], [7.88, 0.99, 4.45], [3.07, 5.36, 2.69], [0.25, 2.47, 7.34], [6.55, 4.46, 1.85], [3.46, 2.88, 4.72], [5.24, 5.54, 3.76], [7.22, 3.36, 5.48], [7.0, 1.33, 6.82], [6.61, 5.67, 3.73], [7.19, 5.84, 5.07], [7.84, 0.41, 5.85], [5.38, 4.55, 8.02], [2.53, 7.92, 5.84], [7.31, 5.3, 2.62], [3.34, 7.02, 8.78], [0.42, 4.5, 4.54], [1.42, 2.0, 2.15], [5.21, 4.69, 1.57], [1.09, 1.4, 6.51], [5.75, 2.15, 3.91], [1.08, 8.18, 5.44], [0.26, 6.23, 6.72], [5.14, 0.01, 8.21], [6.99, 7.83, 0.95], [2.56, 1.96, 4.31], [0.2, 3.93, 3.19], [0.96, 8.8, 4.0], [3.0, 3.76, 0.7], [5.39, 6.02, 7.5], [4.08, 1.81, 1.04], [7.4, 8.01, 5.89], [2.58, 4.08, 2.15], [3.17, 2.18, 7.73], [7.79, 1.5, 0.39], [7.23, 3.24, 1.77], [4.04, 6.81, 7.49], [0.28, 0.15, 6.41], [0.11, 1.63, 2.72], [1.96, 4.6, 7.69], [4.86, 5.25, 5.15], [3.2, 3.64, 7.05], [4.52, 5.31, 2.59], [7.69, 2.63, 6.86], [5.47, 3.78, 5.61], [2.64, 1.26, 3.01], [0.17, 2.25, 8.96], [6.7, 2.32, 0.91], [1.48, 1.61, 0.67], [0.44, 6.81, 5.34], [1.45, 3.44, 2.48], [2.8, 3.88, 5.61], [1.05, 8.2, 8.63], [4.83, 3.67, 6.98], [5.83, 8.22, 1.65], [1.09, 5.91, 4.21], [2.9, 6.47, 6.43], [7.22, 2.38, 4.23], [4.87, 2.9, 4.65], [2.32, 8.31, 1.7], [8.22, 7.26, 7.28], [0.31, 1.17, 4.11], [8.74, 5.09, 2.35], [1.9, 7.13, 8.4], [4.44, 8.36, 7.09], [2.49, 1.09, 7.03], [1.32, 0.01, 0.79], [8.17, 2.82, 2.94], [3.98, 1.44, 2.34], [2.29, 8.82, 3.13], [2.65, 5.92, 4.06], [1.88, 4.61, 0.14], [7.37, 0.07, 3.31], [5.26, 1.19, 3.04]], "Si": [[7.15, 0.23, 8.29], [5.12, 1.83, 7.62], [2.08, 6.4, 1.38], [3.43, 7.75, 4.21], [5.5, 7.89, 5.58], [8.6, 7.69, 3.33], [0.12, 4.12, 0.67], [4.12, 8.35, 0.78], [6.92, 6.67, 8.53], [8.42, 0.27, 1.59], [7.39, 4.22, 8.03]]}}, "density": {"method": "It's an input.", "g_per_cm3": 3.11}, "pressure": {"method": "The static pressure at that density, in r²SCAN+rVV10 by our DFT code.", "known_error": "It was within 1.5 GPa of VASP's in 19 films. It depends on the quench, and isn't a prediction of a deposited film's stress.", "gpa": 4.2}, "thermal_conductivity": {"method": "Calculated by the harmonic theory of Allen and Feldman, in r²SCAN+rVV10 without spin, by our plane-wave PAW DFT code. That relaxed the cell's atoms again at its volume, to 0.003 eV/Å, and found its force constants by perturbation theory, at 500 eV and the k-point (¼, ¼, ¼). They were interpolated to 4×4×4 wavevectors. The long-ranged forces of the Born charges are left out in this cell, where the filled and empty levels at that k-point, which may be a defect's, lie within 0.5 eV, and the levels there are smeared by 0.05 eV. A mode's diffusivity sums its couplings to the others by the heat flux, and we gave that sum's delta function a Gaussian's standard deviation of 2.7 meV, which is four spacings of the lower half of the modes. The modes have Bose–Einstein statistics, and the structure is frozen at every temperature. Anharmonicity, the long free paths of sound waves, any electrons' heat and a film's interfaces are left out.", "known_error": "It failed its check, and can read far too low. For 17 films of silicon nitride, silicon and carbon at room temperature, it gave a median 0.7 of the measured value, and 0.4 to 1.0 for eight in ten. It told them apart no better than one constant does. Hydrogenated silicon came out at a third of the measured value, and a bulk diamond-like carbon at under a tenth. Three carbon films read 0.8 to 1.5 at room temperature, and 0.4 to 0.9 at 100 K.", "cautions": ["Some of these results are doubtful; see the notes after them."], "at_300_k_w_per_m_k": 1.63, "along_x_y_and_z_at_300_k_w_per_m_k": [1.91, 1.43, 1.56], "by_temperature_w_per_m_k": {"100 K": 0.413, "150 K": 0.754, "200 K": 1.09, "250 K": 1.38, "300 K": 1.63, "400 K": 2.0, "500 K": 2.24, "600 K": 2.4}, "notes_on_the_results": {"cautions": ["In this cell, halving or doubling the Gaussian changes the value at 300 K by 11%.", "In this cell, halving or doubling the Gaussian changes the value at 100 K by 35%."]}}, "run_times": ["r²SCAN+rVV10 relaxation, perturbation theory and Allen–Feldman sums in our DFT code (100 atoms): 274 s on 16 vCPUs (AMD EPYC)."]}